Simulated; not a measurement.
{"property": "capture of carriers at a defect's level", "host": "α-Al₂O₃", "formula": "Al2O3", "space_group": "R-3c", "defect": "Hf on a site of Al next to a vacancy of O", "symbol": "Hf_Al–v_O", "level": "(+2/+1)", "series": ["Capture at the levels of Hf_Al–v_O in α-Al₂O₃", "Capture at the (+2/+1) level of Hf_Al in α-Al₂O₃, alone and with a neighbouring defect", "Capture at the (+2/+1) level of v_O in α-Al₂O₃, alone and with a neighbouring defect"], "method": "Every value is calculated by DFT, and not measured, in our plane-wave PAW DFT code. Each is under its method's name: the screened hybrid HSE06; DD-r²SCAN, which is r²SCAN with a share of 1/ε∞ = 0.322 of unscreened exact exchange; the middle-range hybrid HISS; or plain r²SCAN, whose gap is too narrow. The cell has 190 sites, on r²SCAN's lattice, with one mean-value k-point and smooth cutoffs centred on 510 eV (HSE06 and HISS) and 540 eV (DD-r²SCAN and r²SCAN). Each charge's start came from a search of many sites, shapes and spins in r²SCAN and HSE06, on an earlier build. HSE06 relaxed those starts. To find two states that a downhill path joins, one charge's structure is then given the other charge and relaxed. Each method relaxed both states at those spins, and followed each along the line through the minima, with closed shells kept unpolarised. Lower electronic states were searched for at both minima's structures, and not at the other points. The points take a looser SCF tolerance than the default, which moved a test's energy by under 0.2 meV. Where the carrier leaves its orbital on the defect, the difference of the two curves is extended as a straight line. Levels have Kumagai and Oba's correction (Phys. Rev. B 89, 195205), and count from that method's own band edges. The ions beyond the cell are added, as a second vibration that a point charge displaces, to the relaxation energies, Huang–Rhys factors, light, barriers and cross-sections. Cross-sections follow Alkauskas, Yan and Van de Walle (Phys. Rev. B 90, 075202), on each method's anharmonic curves. All take HSE06's electron–phonon coupling with the bands within 26 meV of the edge, uncorrected for the cell's charge, and a point charge's Sommerfeld factor at HSE06's harmonic mean mass. That analysis is by our own code. There is no spin–orbit coupling, dispersion term, vibrational entropy or narrowing of the gap by vibrations.", "lab_check": {"result": "This kind missed most of the marks that were set before it was compared with measurements. Only its levels passed. The figures are HSE06's, mostly for Si, Ge and GaN, and no gate oxide or silicon nitride was checked.", "levels": "Passed in HSE06 and DD-r²SCAN, and missed in the other two. 55 of 57 were found, and missed by 0.13 eV on average (10% of the gap), and by up to 0.67. DD-r²SCAN's missed by 0.13, HISS's by 0.18 and r²SCAN's by 0.28. Differences within a host missed by 0.14 eV, which is 90% of their mean size, though those over 0.2 eV had the right sign in 93% of pairs. The only three in oxides (Ga₂O₃ and ZnO) were all about 0.4 eV too shallow (34 to 71% of their depth). HSE06's gaps of GaN and AlN are 8% too narrow, and the other hybrids' 5 to 16% too wide. Oxides' gaps may be further off.", "relaxation_energies": "Missed. 20 were too large by 0.17 eV on average (53% of the measured mean), as an offset and not a factor, and the other hybrids' were larger still. In GaN about 0.07 eV of that comes from how the measured ones are defined. Changes within a host were good to 28%, and those over 0.1 eV had the right sign in 96% of pairs. Ten phonon energies were 37% too low, largely as they leave out the ions beyond the cell.", "light": "Missed. All 16 energies were too low, by 0.45 eV on average (17%; DD-r²SCAN's missed by 12% and HISS's by 11%) and by up to 1.3 in ZnO, though changes over 0.2 eV within a host all had the right sign. Ten widths in GaN were within 11% on average, but their order was unreliable.", "cross_sections": "Missed badly. 30 of 44 got a value. The 16 that release under three times their relaxation energy were off by a median factor of 10, and by up to 10⁵. The other 14 were off by a median factor of about 6,000, and by up to 10¹⁰ or more, nearly all too low, as were all 7 at attractive centres.", "barriers": "Missed. The cross-sections' own had a value for only 11, which missed by 0.02 eV on average, or as much as their size. Of the 16 classical barriers on the curves, 8 were under 0.1 eV, and the rest were 0.12 to 2.3 eV. So a high barrier or a small cross-section here doesn't show that the real capture is slow."}, "known_error": "A random sample, of 69 levels of 25 defects, was repeated in HSE06 in a cell about twice as large, at one k-point. In gaps over 2 eV the levels moved by 0.3% of the gap on average, the relaxation energies by 1.5% of their mean and the barriers by 5% of theirs. In narrower gaps those were 1.3%, 7% and 27%, the last mostly in a few cases. Cross-sections typically moved under twofold, but at worst by over 10⁵ (in Ge). By the later, fuller set of those repeats, about one in nine distances between the minima, and one in seven Huang–Rhys factors, moved by 10% or more. Searching 26 crossings in all coordinates changed their barriers by about 20% of their mean, and lowered 5 by over 0.1 eV. In a small cell, VASP's HSE06 repeated 172 sums of the two relaxation energies to 0.3% of their mean in the wider gaps, and to 0.5% in the narrower. In one more it ended in another electronic state, and was 55% higher. A barrier that rests on an extended curve is rough. Searching 61 defects again, with three times the random moves, found a lower state at 7 of their 183 stable charges (4%).", "definitions": "Q is the mass-weighted distance along the straight line from the higher charge's minimum (x = 0) to the lower's (x = 1). A charge's relaxation energy is its energy at the other's structure above its own minimum. Its phonon energy is from the cell's curvature along Q about that minimum, and its Huang–Rhys factor counts the phonons in its relaxation. A barrier on the curves is the least classical energy at which the two states meet, with the carrier at its band's edge. Tunnelling or a crossing off the line can make a real activation energy far lower, and a repulsive centre's field adds to it. Marcus's is (released − λ)²/4λ, for the mean relaxation energy λ, where the two are within twofold. A capture is inverted if it releases more than the final charge's relaxation energy. Light's energies are vertical ones, between the level and that band's edge. They're given where they lie in the gap and both charges keep the carrier on the defect, and don't show that it glows. A width is at half height, for a Gaussian. It takes one vibration along the line for all those in the cell, and so is narrower than they would give wherever soft and stiff ones both take part. A cross-section is for direct capture by many phonons alone, into one final structure, and is the coefficient over √(3kT/m), with the density-of-states mass. It leaves out capture through excited or hydrogen-like states, other vibrations, Auger capture and light, so a real one can be far larger. The carrier is taken to be in its band, though many oxides trap holes by themselves. A host's atom between the sites, with an empty site beside it, has sometimes just swung aside by about 1 Å, with its bonds whole. A small v is a vacancy.", "notes_with_values_in_HSE06_unless_they_name_another_method": ["Some of these results are doubtful; see the notes after them."], "band_gap_eV": {"HSE06": 8.11, "DD-r²SCAN": 10.15, "HISS": 9.45, "r²SCAN": 7.15}, "level_above_valence_band_eV": {"HSE06": 3.34, "DD-r²SCAN": 4.51, "HISS": 4.05, "r²SCAN": 2.61}, "distance_between_the_minima_u½Å": {"HSE06": 1.85, "DD-r²SCAN": 1.92, "HISS": 1.93, "r²SCAN": 1.76}, "longest_move_of_an_atom_Å": {"HSE06": 0.18, "DD-r²SCAN": 0.17, "HISS": 0.18, "r²SCAN": 0.17}, "part_of_each_relaxation_energy_from_ions_beyond_the_cell_eV": 0.39, "states": [{"charge": 2, "net_spin_μB": 1, "structure_in_HSE06": "One Hf lies on a 6-fold site of Al, with 5 O at 1.97 to 2.15 Å. A 4-fold site of O is empty, 1.70 Å from the Hf.", "relaxation_energy_eV": {"HSE06": 1.38, "DD-r²SCAN": 1.44, "HISS": 1.47, "r²SCAN": 1.33}, "phonon_energy_meV": {"HSE06": 49, "DD-r²SCAN": 49, "HISS": 49, "r²SCAN": 50}, "Huang_Rhys_factor": {"HSE06": 24.0, "DD-r²SCAN": 25.0, "HISS": 26.0, "r²SCAN": 22.0}}, {"charge": 1, "net_spin_μB": 0, "structure_in_HSE06": "One Hf lies on a 6-fold site of Al, with 5 O at 1.98 to 2.26 Å. A 4-fold site of O is empty, 1.62 Å from the Hf.", "relaxation_energy_eV": {"HSE06": 1.38, "DD-r²SCAN": 1.43, "HISS": 1.45, "r²SCAN": 1.33}, "phonon_energy_meV": {"HSE06": 50, "DD-r²SCAN": 49, "HISS": 50, "r²SCAN": 51}, "Huang_Rhys_factor": {"HSE06": 23.0, "DD-r²SCAN": 25.0, "HISS": 25.0, "r²SCAN": 22.0}}], "electron_capture": {"reaction": "Hf_Al–v_O(+2) + e⁻ → Hf_Al–v_O(+1)", "centre": "attractive", "energy_released_eV": {"HSE06": 4.78, "DD-r²SCAN": 5.63, "HISS": 5.4, "r²SCAN": 4.54}, "barrier_on_the_curves_eV": {"DD-r²SCAN": "over 2.5", "HISS": "over 2.5"}, "Marcus's_barrier_eV": {"HSE06": 2.1, "DD-r²SCAN": "over 2.5", "HISS": "over 2.5", "r²SCAN": 1.94}, "emitted_light_eV": {"HSE06": 3.4, "DD-r²SCAN": 4.21, "HISS": 3.95, "r²SCAN": 3.21}, "its_width_at_0_K_eV": {"HSE06": 0.7, "DD-r²SCAN": 0.71, "HISS": 0.71, "r²SCAN": 0.7}, "absorbed_light_that_frees_the_carrier_eV": {"HSE06": 6.16, "DD-r²SCAN": 7.07, "HISS": 6.87, "r²SCAN": 5.87}, "doubts_on_the_cross_section": "In HSE06 the capture releases over three times its relaxation energy, where one vibration gives far too little, and other routes usually take over. An attractive centre often captures much faster through its hydrogen-like states.", "direct_multiphonon_cross_section_at_300_K_cm²": {"HSE06": "under 1e-24", "DD-r²SCAN": "under 1e-24", "HISS": "under 1e-24", "r²SCAN": "under 1e-24"}, "in_HSE06": {"coupling_eV_per_u½Å": 0.099, "coupling_taken_at": "Hf_Al–v_O(+1)", "Sommerfeld_factor_at_300_K": 20.0}}, "hole_capture": {"reaction": "Hf_Al–v_O(+1) + h⁺ → Hf_Al–v_O(+2)", "centre": "repulsive", "energy_released_eV": {"HSE06": 3.34, "DD-r²SCAN": 4.51, "HISS": 4.05, "r²SCAN": 2.61}, "Marcus's_barrier_eV": {"HSE06": 0.7, "DD-r²SCAN": 1.66, "HISS": 1.15, "r²SCAN": 0.31}, "emitted_light_eV": {"HSE06": 1.96, "DD-r²SCAN": 3.07, "HISS": 2.58, "r²SCAN": 1.28}, "its_width_at_0_K_eV": {"HSE06": 0.71, "DD-r²SCAN": 0.72, "HISS": 0.73, "r²SCAN": 0.7}, "absorbed_light_that_frees_the_carrier_eV": {"HSE06": 4.71, "DD-r²SCAN": 5.94, "HISS": 5.5, "r²SCAN": 3.94}, "direct_multiphonon_cross_section_at_300_K_cm²": {"HSE06": 2e-24, "DD-r²SCAN": "under 1e-24", "HISS": "under 1e-24", "r²SCAN": 1.6e-21}, "in_HSE06": {"coupling_eV_per_u½Å": 0.008, "coupling_taken_at": "Hf_Al–v_O(+2)", "Sommerfeld_factor_at_300_K": 0.0013, "coefficient_at_300_K_cm³_per_s": 1.6e-17, "cross_section_cm²": {"150 K": "under 1e-24", "450 K": 2.3e-23}, "its_activation_energy_near_300_K_eV": 0.14}}, "agreement_between_methods": {"the_level_lies": {"in the gap's lower half": "HSE06, DD-r²SCAN, HISS and r²SCAN"}, "the_lower_barrier_on_the_curves_is": {"the hole's": "HSE06, DD-r²SCAN, HISS and r²SCAN"}, "the_electron's_capture_is": {"inverted": "HSE06, DD-r²SCAN, HISS and r²SCAN"}, "the_hole's_capture_is": {"inverted": "HSE06, DD-r²SCAN, HISS and r²SCAN"}, "range_of_λ_among_the_hybrids_as_percent_of_its_mean": 6}, "atoms_in_HSE06": {"orbital_that_takes_the_carrier": "By Löwdin's projections at x = 0.5 and one k-point, which can make like atoms differ, it has 29% on Hf1 (mostly d), 18% on Al1 (mostly p), 10% on Al2 (mostly p) and 10% on Al3 (mostly p), and 1% on the half of the atoms that is furthest from the defect.", "bonds_and_near_distances_that_change_most_Å_from_+2_to_+1": ["Al1–Al3 3.813 → 3.562", "Al1–Hf1 3.237 → 3.019", "Al1–Al2 2.977 → 2.770", "Al1–O10 1.833 → 1.949", "O5–Hf1 2.147 → 2.259", "Al5–O7 2.134 → 2.062", "O6–Al4 1.962 → 1.899", "Al2–O9 1.780 → 1.840", "Al1–O8 1.934 → 1.989"], "shortest_distances_between_a_vacancy's_neighbours_Å": ["Al–Al 2.82 → 2.69 (2.65 in the perfect crystal)", "Al–Al 2.98 → 2.77 (2.79 in the perfect crystal)", "Al–Hf 2.93 → 2.84 (2.79 in the perfect crystal)", "Al–Hf 3.24 → 3.02 (3.22 in the perfect crystal)", "Al–Hf 3.44 → 3.27 (3.50 in the perfect crystal)", "Al–Al 3.81 → 3.56 (3.50 in the perfect crystal)"], "columns": "atom | place at x = 0, in Å from the defect's middle | move to x = 1, in Å | moments at x = 0 and 1, in μB", "nearest_atoms": ["Hf1 | 0.35 -0.70 -0.33 | -0.04 0.06 0.05 | 0.33 0.00", "O1 | 2.18 -0.90 0.36 | -0.01 0.01 0.00 | 0.00 0.00", "O2 | -0.60 -2.29 0.36 | 0.00 0.00 0.00 | 0.00 0.00", "Al1 | -2.15 0.59 1.27 | 0.15 0.04 -0.09 | 0.16 0.00", "Al2 | 0.40 2.05 1.72 | -0.04 -0.06 -0.07 | 0.09 0.00", "O3 | 1.08 0.56 -1.85 | 0.01 -0.02 0.01 | 0.01 0.00", "O4 | -1.12 -0.80 -1.84 | 0.00 -0.01 0.00 | 0.01 0.00", "O5 | 1.13 -2.02 -1.83 | 0.00 -0.02 -0.03 | 0.02 0.00", "Al3 | 0.41 2.13 -1.10 | -0.04 -0.04 0.06 | 0.09 0.00", "O7 | 1.24 0.56 2.39 | 0.04 0.00 0.04 | 0.02 0.00", "O8 | -1.25 -0.67 2.42 | 0.01 -0.02 0.04 | 0.03 0.00", "O9 | 1.13 3.48 2.50 | -0.02 -0.03 -0.02 | 0.00 0.00", "O10 | -3.48 0.60 2.52 | 0.04 -0.01 -0.03 | 0.00 0.00", "Al4 | 2.79 3.35 -0.52 | -0.01 -0.01 0.01 | 0.00 0.00", "Al5 | 2.79 0.58 3.86 | -0.01 0.00 -0.01 | 0.00 0.00"]}, "curves_in_HSE06": {"columns": "x | Q in u½Å | the cell's energy in eV above its own minimum, of Hf_Al–v_O(+2) | of Hf_Al–v_O(+1). Brackets mark a point that the curve leaves out, as one charge's electrons are changing their state there or before it, and a dash one that wasn't obtained.", "points": ["-1.63 | -3.02 | 2.603 | 6.334", "-1.20 | -2.21 | 1.401 | 4.510", "-0.78 | -1.45 | 0.600 | 3.023", "-0.38 | -0.70 | 0.139 | 1.833", "0.00 | 0.00 | 0.000 | 0.981", "0.25 | 0.46 | 0.061 | 0.558", "0.50 | 0.92 | 0.245 | 0.251", "0.75 | 1.38 | 0.553 | 0.063", "1.00 | 1.85 | 0.985 | 0.000", "1.37 | 2.54 | 1.862 | 0.145", "2.14 | 3.96 | 4.526 | 1.408", "2.54 | 4.69 | (6.236) | 2.609"]}, "host_crystal": {"primitive_cell_Å": ["-4.7596 0.0000 0.0000", "2.3798 -4.1219 0.0000", "-2.3798 1.3740 4.3321"], "supercell_matrix": [[-2, -3, -1], [0, 2, -1], [3, 0, -1]], "nearest_image_Å": 12.7, "means_over_directions_in_r²SCAN": {"optical_permittivity": 3.1, "static_permittivity": 10.1, "mean_longitudinal_optical_phonon_meV": 108}, "masses_of_one_band_and_valley_in_HSE06": {"electron": {"density_of_states": 0.38, "harmonic_mean": 0.38}, "hole": {"density_of_states": 2.1, "harmonic_mean": 0.9}}}, "notes_on_the_results": {"notes_with_values_in_HSE06_unless_they_name_another_method": ["In the search for starts this pair at +2 lay above its separated parts at every Fermi level, so there it isn't bound, and would last only while they can't move."]}, "run_times": ["HSE06 relaxation and search for lower electronic states in our DFT code, 3 runs (189 atoms): 20 to 25 s each on one H100.", "HSE06 in our DFT code: both charges' relaxations, the points of both curves, and the searches for lower electronic states (189 atoms): 174 s on one H100.", "HSE06 relaxation of the perfect supercell, and band edges in the primitive cell, in our DFT code (190 atoms): 22 s on one H200.", "HSE06 electron–phonon couplings with the band edges in our DFT code (189 atoms): 108 s on one H100.", "DD-r²SCAN in our DFT code: both charges' relaxations, the points of both curves, and the searches for lower electronic states (189 atoms): 208 s on one H100.", "DD-r²SCAN relaxation of the perfect supercell, and band edges in the primitive cell, in our DFT code (190 atoms): 14 s on one H200.", "HISS in our DFT code: both charges' relaxations, the points of both curves, and the searches for lower electronic states (189 atoms): 261 s on one H100.", "HISS relaxation of the perfect supercell, and band edges in the primitive cell, in our DFT code (190 atoms): 28 s on one H200.", "r²SCAN in our DFT code: both charges' relaxations, the points of both curves, and the searches for lower electronic states (189 atoms): 737 s on 32 vCPUs (AMD EPYC 9755).", "r²SCAN relaxation of the perfect supercell, and band edges in the primitive cell, in our DFT code (190 atoms): 12 s on 32 vCPUs (AMD EPYC)."]}